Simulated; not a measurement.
{"formula": "NaCo2Mo2O10H3", "space_group": "C2/m", "property": "band gap and magnetic moments under pressure", "method": {"name": "r²SCAN+U (U = 2.3 eV on Co and 2.7 eV on Mo), from cells of slightly less and more volume with the shape and atoms relaxed, at 0 K", "program": "dft", "known_error": "In our tests of r²SCAN on nine mostly stiff crystals without moments, the gap's dE/d ln V was on average 1.0 eV from the measured one and its dE/dP 7 meV per GPa, though a soft crystal's error per GPa can be many times that, and those tests say nothing of a magnet's slopes."}, "notes": ["The remaining notes are on the crystal's structure and ground state.", "In our tests on oxides, the gap in r²SCAN with a U missed measured ones by 0.5 eV on average, and was about as often too wide as too narrow.", "r²SCAN+U can choose the wrong magnetic order, or give one to a crystal that really has none."], "structure": {"cell": {"a": 9.272, "b": 6.355, "c": 7.626, "beta": 115.71}, "sites": [["Na", "2a", 0, 0, 0], ["Co", "4f", 0.25, 0.25, 0.5], ["Mo", "4i", 0.4192, 0, 0.212], ["O", "4i", 0.1453, 0, 0.5812], ["O", "4i", 0.2617, 0, 0.9812], ["O", "4i", 0.3307, 0, 0.3832], ["O", "8j", 0.0398, 0.2742, 0.2409], ["H", "2c", 0, 0, 0.5], ["H", "4i", 0.178, 0, 0.7217]], "relaxed_in": "r²SCAN+U (U = 2.3 eV on Co and 2.7 eV on Mo)", "starting_structure": "a calculated one from the Open Quantum Materials Database"}, "values": {"gap_slope_with_pressure_meV_per_GPa": -39.8, "gap_slope_with_log_volume_eV": 2.51, "least_direct_gap_slope_with_log_volume_eV": 2.55, "log_moment_slope_with_log_volume": 0.02, "hydrostatic_bulk_modulus_GPa": 63.0}, "ground_state": {"method": "r²SCAN+U", "program": "dft", "energy_above_hull_meV_per_atom": 0, "band_gap_eV": 3.2, "magnetic_order": "antiferromagnetic"}, "notes_on_the_results": {"notes": ["With 2% less and more volume (steps of 0.02 in ln V), and the shape and atoms relaxed, in the same magnetic order, the pressure changes by +1.35 and −1.17 GPa, which is a bulk modulus of 63.0 GPa. Each 1% of volume changes a by 0.21%, b by 0.41% and c by 0.39%, and the angles too.", "The r²SCAN+U gap changes by −52 meV when squeezed and by +49 meV when stretched, so dE/d ln V is 2.51 eV and dE/dP is −39.8 meV per GPa.", "The least direct gap changes by −53 meV when squeezed and by +49 meV when stretched, so its dE/d ln V is 2.55 eV and its dE/dP is −40.5 meV per GPa.", "The integral of the spin density's size, which is 0.33 μB per atom, changes by −0.05% when squeezed and by +0.04% when stretched, so d ln m/d ln V is 0.02."]}, "run_times": {"this_property": ["r²SCAN+U relaxation in a fixed cell, 7 runs (36 atoms, 100 k-points, spin-polarised): from 54 s (4 steps) to 85 s (5 steps) on 16 vCPUs (AMD EPYC), summing to 8.2 min.", "r²SCAN+U single point with band energies, 3 runs (36 atoms, 100 k-points, spin-polarised): from 38 s (bands at 37 k-points) to 48 s (bands at 50 k-points) on 16 vCPUs (AMD EPYC), summing to 2.2 min.", "Together these used 2.8 vCPU-hours."]}}